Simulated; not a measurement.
{"subject": "Segregation of N as an interstitial to the Σ3 (111)[1-10] symmetric tilt boundary of NiSi2 (fluorite)", "series": ["Guests as interstitials at the Σ3 (111)[1-10] symmetric tilt boundary of NiSi2 (fluorite), in which the guest changes", "N as an interstitial at the grain boundaries of NiSi2 (fluorite), in which the boundary changes"], "method": "Plane-wave PAW r²SCAN, at a cutoff of 510 eV, with no spin–orbit coupling, zero-point energy or entropy. The periodic cell has 210 sites and one guest for every 0.88 nm² of the boundary, 10.1 Å from its images. Its size is fixed, and its second boundary, whose atoms are held, is 16.4 Å away. The learned potential PET-MAD proposed forms at the boundary from 46 starts. r²SCAN relaxed 7 of those forms, mostly the likeliest to be lowest. The perfect crystal, in a cell of 96 sites, was searched likewise. One of the forms at the boundary came instead from our search for this guest's hops. Throughout, the perfect crystal included, the guest is an added atom. It may prefer another sort of site, which isn't compared here. A guest beside a vacancy wasn't tried, and a large one may lie lower there. Relaxations ran to 0.015 eV/Å, looser than the program's default, on 4 k-points with a Gaussian smearing of 0.25 eV. Each energy is a single point on 21 k-points, at a smearing of 0.15 eV, with a search for lower electronic states, extrapolated to no smearing. In those the program solves a few k-points and interpolates to the rest, which isn't its default, and the search's trials take a coarser mesh. The other cells' meshes are about as dense. The other methods are such single points on r²SCAN's lowest structures, scaled to their own volume of NiSi2: PBEsol (480 eV, lengths × 1.0007) and RPBE (480 eV, lengths × 1.0174). Neighbours are an element's atoms up to 1.25 times as far as its nearest. A segregation energy is a form's energy less that of the guest's lowest form in the perfect crystal, so a negative one means that the boundary binds it. Whether the guest would dissolve or precipitate isn't tested.", "known_errors": "In our tests on 6 cases in conducting compounds, twice the area moved the lowest segregation energy by 0.03 eV on average (3% of the mean size, and at most 0.05 eV), and the change in the work of separation by 0.02 eV on average (2% of the mean size, and at most 0.03 eV). Harder searches on other potentials found a form over 0.05 eV lower, in the bulk or at the boundary, in 1 of 20 random cases, and on the faces in 1 of 20. The wider cells were of NiAl, RuAl and TiN, the searches were in those, ZrN and TaN, and neither had a silicide or an antisite. An added guest in a conducting compound has many forms. ", "lab_check": "Too few measurements could be compared to pass or fail our segregation energies in conducting compounds. Against the only one, a loosely measured free energy in NiAl, r²SCAN bound the guest too strongly, by 438% of the measured size.", "clean_boundary": {"method": "r²SCAN", "crystal": "fluorite", "sigma": 3, "disorientation_deg": 60.0, "energy_J_m2": 0.639, "excess_volume_A": 0.82, "work_of_separation_J_m2": 1.59, "roomiest_hole_radius_A": 2.51, "roomiest_hole_radius_in_the_bulk_A": 2.33, "repeat_in_coincidence_cells": 1, "found_by": "A search of 7,980 trials on interatomic potentials, ranked by the learned PET-MAD, varied the grains' slide, the boundary's number of atoms and its repeat, at the crystal's composition. r²SCAN relaxed the lowest candidates, and this is the lowest of those that ended soundly, or the simplest that ties with it."}, "in_the_perfect_crystal": [{"form": "interstitial", "r²SCAN": {"nearest_site_of_the_clean_cell_A": 1.4, "guest_to_neighbours_A": {"Si": [1.67, 1.67], "Ni": [1.85]}, "guest_Voronoi_volume_A3": 11.2, "largest_move_of_the_host_A": 0.4, "guest_Bader_charge_e": -2.08}}, {"form": "interstitial", "r²SCAN": {"nearest_site_of_the_clean_cell_A": 1.32, "guest_to_neighbours_A": {"Si": [1.72, 1.78, 1.92], "Ni": [1.91]}, "guest_Voronoi_volume_A3": 9.9, "largest_move_of_the_host_A": 0.5, "guest_Bader_charge_e": -2.23, "above_the_lowest_eV": 0.18}}], "at_the_boundary": [{"form": "interstitial, with an atom of Si pushed out of its site, on the plane", "such_places_per_nm2": 15.92, "r²SCAN": {"site_without_the_guest": {"neighbours": "3 Ni at a mean 2.37 Å and 4 Si at a mean 2.58 Å", "Voronoi_volume_A3": 17.7}, "guest_to_the_pushed_atom_A": 1.78, "guest_off_that_site_A": 1.5, "guest_to_neighbours_A": {"Si": [1.78, 1.78], "Ni": [2.2, 2.2]}, "guest_Voronoi_volume_A3": 12.4, "largest_move_of_the_host_but_for_the_pushed_atom_A": 1.79, "guest_Bader_charge_e": -2.01, "segregation_energy_eV": -1.03}}, {"form": "interstitial, 0.2 Å from the plane", "such_places_per_nm2": 23.88, "r²SCAN": {"nearest_site_of_the_clean_cell_A": 1.27, "guest_to_neighbours_A": {"Si": [1.66, 1.68], "Ni": [2.14]}, "guest_Voronoi_volume_A3": 15.5, "largest_move_of_the_host_A": 0.39, "guest_Bader_charge_e": -2.08, "segregation_energy_eV": -0.8}}, {"form": "interstitial, on the plane", "such_places_per_nm2": 23.88, "r²SCAN": {"nearest_site_of_the_clean_cell_A": 1.31, "guest_to_neighbours_A": {"Si": [1.64, 1.64]}, "guest_Voronoi_volume_A3": 17.4, "largest_move_of_the_host_A": 0.34, "guest_Bader_charge_e": -2.05, "segregation_energy_eV": -0.69}}, {"form": "interstitial, 1.4 Å from the plane", "such_places_per_nm2": 47.76, "r²SCAN": {"nearest_site_of_the_clean_cell_A": 1.27, "guest_to_neighbours_A": {"Si": [1.68, 1.72], "Ni": [2.03, 2.03]}, "guest_Voronoi_volume_A3": 12.5, "largest_move_of_the_host_A": 0.46, "guest_Bader_charge_e": -2.1, "segregation_energy_eV": -0.61}}, {"form": "interstitial, 3.7 Å from the plane", "such_places_per_nm2": 47.76, "r²SCAN": {"nearest_site_of_the_clean_cell_A": 1.35, "guest_to_neighbours_A": {"Si": [1.67, 1.7], "Ni": [1.88]}, "guest_Voronoi_volume_A3": 11.6, "largest_move_of_the_host_A": 0.56, "guest_Bader_charge_e": -2.03, "segregation_energy_eV": -0.26}}, {"form": "near a site of Ni, whose atom it has pushed into a hole, 3.0 Å from the plane", "such_places_per_nm2": 15.92, "r²SCAN": {"site_without_the_guest": {"neighbours": "7 Si at a mean 2.31 Å", "Voronoi_volume_A3": 12.6}, "guest_to_the_pushed_atom_A": 2.85, "guest_off_that_site_A": 1.17, "guest_to_neighbours_A": {"Si": [1.69, 1.79, 1.79]}, "guest_Voronoi_volume_A3": 11.9, "largest_move_of_the_host_but_for_the_pushed_atom_A": 0.78, "guest_Bader_charge_e": -2.34, "segregation_energy_eV": -0.04}}], "lowest_form": {"segregation_energy_eV": {"r²SCAN": -1.03, "PBEsol": -1.23, "RPBE": -0.97}, "agreement": "The methods agree on the sign. In r²SCAN, PBEsol and RPBE the boundary binds the guest. They span 0.26 eV, or 21% of the largest."}, "cohesion": {"method": "The cell is parted at the weakest cut that was found for the clean boundary (others may be as weak) by 13 Å of vacuum, with a dipole correction, and relaxed. The change in the work of separation is the guest's energy on the faces less that in its lowest form at the boundary (Rice and Wang's measure), so a positive one strengthens it and a negative one embrittles it. This is ideal brittle parting, with no plasticity, and it matters only as far as the guest gathers there. r²SCAN relaxed 4 of the potential's forms on the faces.", "lab_check": "Too few measurements could be compared to pass or fail our changes to cohesion in conducting compounds. r²SCAN had the right sign for 0 of 2 guests that mechanical tests find to strengthen NiAl's boundaries, or for 2 of 2 with the guest left where the cut finds it. No other compound was checked.", "with_the_guest_in_its_lowest_form_on_or_just_under_either_face": {"form": "added, 1.7 Å beyond the outermost plane of a face that ends in Si, with an atom of Si pushed out of its site", "r²SCAN": {"site_without_the_guest": {"neighbours": "3 Ni at a mean 2.31 Å and 3 Si at a mean 2.60 Å"}, "guest_to_the_pushed_atom_A": 1.69, "guest_to_neighbours_A": {"Si": [1.68, 1.69]}, "largest_move_of_the_host_but_for_the_pushed_atom_A": 0.23, "guest_Bader_charge_e": -2.08, "change_in_work_function_eV": 0.55, "segregation_energy_eV": -0.9}, "change_in_work_of_separation_eV_per_guest": {"r²SCAN": 0.13, "PBEsol": 0.62, "RPBE": 0.07}, "at_this_coverage": {"r²SCAN": {"J_m2": 0.02, "percent_of_the_clean_work": 1.5}}, "agreement": "The methods agree on the sign. In r²SCAN, PBEsol and RPBE it raises the work of separation of the boundary. They span 0.55 eV, or 89% of the largest."}, "with_the_guest_left_where_that_cut_finds_it": "the same form"}, "structure": {"about": "The lowest form at the boundary, relaxed in r²SCAN, in Å, from the guest outwards. The boundary is normal to z.", "cell": [[9.521, -3.298, 0.0], [7.617, 6.597, 0.0], [0.0, 0.0, 32.734]], "atoms": "N 0.00 0.00 0.00; Si 1.31 1.21 0.00; Si -1.31 1.20 0.00; Ni -0.01 -1.22 -1.83; Ni -0.01 -1.22 1.83; Si 1.89 -0.22 2.71; Si 1.89 -0.22 -2.71; Si -1.92 -0.22 2.71; Si -1.92 -0.22 -2.71; Si 1.94 -2.44 1.19; Si 1.94 -2.44 -1.19; Si -1.97 -2.43 1.20; Si -1.97 -2.43 -1.20; Ni 1.93 1.97 -2.01; Ni 1.93 1.97 2.01; Ni -1.95 1.96 2.00; Ni -1.96 1.95 -2.00; Si -0.02 3.03 2.62; Si -0.02 3.03 -2.62; Si 3.84 0.84 -1.21; Si 3.84 0.84 1.21; Si -3.88 0.83 1.20; Si -3.88 0.83 -1.20; Si -0.01 -3.45 2.55; Si -0.01 -3.45 -2.55; Si -0.01 -1.27 4.15; Si -0.01 -1.27 -4.15; Ni 3.80 -1.32 -2.09; Ni 3.80 -1.32 2.09; Ni -3.83 -1.32 2.10; Ni -3.83 -1.32 -2.10; Si 1.88 1.97 -4.27; Si 1.88 1.97 4.27; Si -1.91 1.96 4.27; Si -1.92 1.96 -4.27; Ni 1.88 -0.22 5.10; Ni 1.88 -0.23 -5.10; Ni -1.90 -0.23 5.11; Ni -1.91 -0.23 -5.11; Si 3.79 3.07 -2.68; Si 3.80 3.08 2.67; Si 3.79 -1.32 -4.32; Si 3.79 -1.31 4.32; Si -0.01 0.88 5.84; Si -0.02 0.87 -5.84; Si -3.82 -1.32 4.32; Si -3.82 -1.32 -4.32; Ni -0.02 3.07 5.08; Ni -0.02 3.06 -5.08; Ni -0.02 -3.47 5.01; Ni -0.02 -3.47 -5.01; Si 5.71 -0.22 -2.68; Si 5.71 -0.22 2.68; Si -5.72 -2.41 1.20; Si -5.72 -2.41 -1.21; Si -5.74 -0.23 2.69; Si -5.75 -0.23 -2.69; Ni 5.70 1.99 -2.07; Ni 5.70 1.99 2.07; Si 1.89 -2.42 5.82; Si 1.88 -2.42 -5.82; Si -1.92 -2.42 5.82; Si -1.92 -2.42 -5.82; Si 3.79 0.87 -5.83; Si 3.79 0.88 5.82; Si -3.81 0.88 5.83; Si -3.82 0.88 -5.83; Ni 3.78 3.07 -5.10; Ni 3.79 3.07 5.10; Si 5.69 1.98 -4.30; Si 5.69 1.98 4.30; Si 1.88 -0.22 7.40; Si 1.88 -0.22 -7.40; Si -1.91 -0.22 7.41; Si -1.91 -0.22 -7.41; Ni 5.70 -0.22 -5.10; Ni 5.71 -0.22 5.10; Ni -5.73 -0.22 5.11; Ni -5.73 -0.22 -5.11; Si 7.60 0.88 -1.20; Si 7.61 0.88 1.20; Si -0.02 3.07 7.39; Si -0.02 3.07 -7.39; Ni -7.64 -1.34 2.07; Ni -7.64 -1.34 -2.07; Si -0.02 -3.50 7.36; Si -0.02 -3.50 -7.36; Ni -0.02 0.88 8.19; Ni -0.02 0.88 -8.19; Si -5.74 -2.42 5.82; Si -5.74 -2.43 -5.82; Ni 1.88 -2.42 8.17; Ni 1.88 -2.42 -8.18; Ni -1.92 -2.42 8.17; Ni -1.92 -2.42 -8.17; Si -7.63 -1.33 4.29; Si -7.63 -1.33 -4.30; Si 3.79 3.08 7.41; Si 3.79 3.08 -7.41; Si -0.02 -1.32 8.94; Si -0.02 -1.32 -8.95; Ni 3.79 0.88 8.17; Ni 3.79 0.88 -8.17; Ni -3.82 0.88 8.17; Ni -3.82 0.88 -8.17; Si 5.70 -0.22 7.40; Si 5.70 -0.22 -7.40; Si -1.92 1.99 8.93; Si -1.92 1.99 -8.93; Si 1.89 1.98 8.94; Si 1.89 1.98 -8.94; Si -5.73 -0.22 7.41; Si -5.73 -0.22 -7.41; Si 7.61 0.91 -5.79; Si 7.61 0.91 5.79; Si 3.79 -1.32 8.94; Si 3.79 -1.32 -8.94; Si -3.82 -1.32 8.94; Si -3.82 -1.32 -8.94; Ni -5.73 -2.42 8.17; Ni -5.73 -2.42 -8.17; Si -0.02 0.89 10.53; Si -0.02 0.89 -10.53; Si 5.70 1.98 8.93; Si 5.70 1.98 -8.94; Si 1.88 -2.41 10.52; Si 1.88 -2.41 -10.53; Si -1.92 -2.41 10.52; Si -1.92 -2.41 -10.52; Ni 7.60 0.90 8.14; Ni 7.60 0.90 -8.14; Si 3.79 0.88 10.52; Si 3.79 0.88 -10.52; Si -3.83 0.88 10.52; Si -3.82 0.89 -10.52; Ni -0.02 -1.31 11.25; Ni -0.02 -1.31 -11.25; Ni -1.92 2.00 11.24; Ni -1.92 2.00 -11.24; Ni 1.89 1.98 11.25; Ni 1.89 1.99 -11.25; Si -7.63 -1.32 8.94; Si -7.63 -1.32 -8.94; Ni 3.79 -1.32 11.24; Ni 3.79 -1.32 -11.24; Ni -3.83 -1.31 11.24; Ni -3.83 -1.31 -11.24; Si 1.88 -0.22 12.05; Si -1.93 -0.21 12.04; Si 1.89 -0.21 -12.05; Si -1.92 -0.21 -12.05; Si -5.73 -2.41 10.52; Si -5.73 -2.41 -10.53; Si -0.02 3.08 12.05; Si -0.02 3.09 -12.05; Si -0.02 -3.51 12.05; Si -0.02 -3.51 -12.05; Ni 5.70 1.98 11.24; Ni 5.70 1.98 -11.24; Si 7.60 0.89 10.51; Si 7.60 0.89 -10.51; Si 3.79 3.08 12.05; Si 3.79 3.08 -12.05; Si 5.69 -0.21 12.05; Si 5.69 -0.21 -12.05; Si -5.73 -0.22 12.05; Si -5.73 -0.21 -12.05; Ni -7.64 -1.31 11.25; Ni -7.64 -1.31 -11.25; Si -0.02 -1.30 13.71; Si -0.02 -1.30 -13.71; Si -1.92 2.00 13.70; Si 1.89 2.00 13.71; Si -1.92 2.00 -13.70; Si 1.89 2.00 -13.71; Si 3.79 -1.30 13.70; Si 3.79 -1.30 -13.70; Si -3.83 -1.30 13.70; Si -3.83 -1.30 -13.70; Ni 1.89 -0.20 14.28; Ni -1.92 -0.20 14.28; Ni 1.89 -0.20 -14.28; Ni -1.92 -0.20 -14.28; Ni -0.02 3.09 14.28; Ni -0.02 3.10 -14.28; Ni -0.02 -3.50 14.28; Ni -0.02 -3.50 -14.28; Si 5.69 1.99 13.70; Si 5.70 2.00 -13.70; Ni 3.79 3.10 14.28; Ni 3.79 3.10 -14.28; Si -0.02 0.89 15.17; Si -0.02 0.89 -15.17; Ni 5.69 -0.20 14.28; Ni 5.69 -0.20 -14.28; Ni -5.73 -0.20 14.28; Ni -5.73 -0.20 -14.28; Si 1.89 -2.40 15.17; Si 1.89 -2.40 -15.17; Si -1.92 -2.40 15.17; Si -1.92 -2.40 -15.17; Si 3.79 0.89 15.17; Si 3.79 0.89 -15.17; Si -3.83 0.89 15.17; Si -3.83 0.89 -15.17; Si -7.64 -1.30 13.70; Si -7.64 -1.30 -13.70; Si -5.73 -2.40 15.17; Si -5.73 -2.40 -15.17; Si 7.60 0.89 15.17; Si 7.60 0.89 -15.17"}, "run_times": ["relaxations with the learned potential PET-MAD, which propose the guest's sites, 4 runs (96 to 210 atoms): 152 to 760 s each on 16 vCPUs (AMD EPYC, Intel Xeon).", "r²SCAN relaxation, 5 runs (96 to 97 atoms): 94 to 296 s each on 8 vCPUs (AMD EPYC, Intel Xeon).", "r²SCAN single point, with a search for lower electronic states, in the DFT code, 3 runs (96 to 97 atoms): 388 to 599 s each on 8 vCPUs (AMD EPYC).", "PBEsol stresses of the perfect crystal, for its lattice, in the DFT code (3 atoms): 6 s on 16 vCPUs (AMD EPYC).", "PBEsol single point, with a search for lower electronic states, in the DFT code, 2 runs (96 to 97 atoms): 231 to 238 s each on 8 vCPUs (AMD EPYC, Intel Xeon).", "RPBE stresses of the perfect crystal, for its lattice, in the DFT code (3 atoms): 6 s on 16 vCPUs (AMD EPYC).", "RPBE single point, with a search for lower electronic states, in the DFT code, 2 runs (96 to 97 atoms): 277 to 299 s each on 8 vCPUs (AMD EPYC).", "r²SCAN relaxation, 11 runs (210 to 211 atoms): 208 to 549 s each on 16 vCPUs (AMD EPYC, Intel Xeon).", "r²SCAN single point, with a search for lower electronic states, in the DFT code, in which at least one calculation stopped for want of memory (210 atoms): 1,149 s on 16 vCPUs (AMD EPYC).", "r²SCAN single point, with a search for lower electronic states, in the DFT code (210 atoms): 682 s on 32 vCPUs (AMD EPYC).", "r²SCAN relaxation, 15 runs (210 to 211 atoms): 13 to 25 s each on one H100.", "r²SCAN single point, with a search for lower electronic states, in the DFT code, 2 runs (211 atoms): 61 to 98 s each on one H100.", "r²SCAN single point, with a search for lower electronic states, in the DFT code, 5 runs (211 atoms): 776 to 1,511 s each on 16 vCPUs (AMD EPYC).", "PBEsol single point, with a search for lower electronic states, in the DFT code, 2 runs (211 atoms): 32 to 51 s each on one H100.", "PBEsol single point, with a search for lower electronic states, in the DFT code, in which at least one calculation stopped for want of memory (210 atoms): 641 s on 16 vCPUs (AMD EPYC).", "PBEsol single point, with a search for lower electronic states, in the DFT code, 2 runs (210 atoms): 27 to 37 s each on one H200.", "RPBE single point, with a search for lower electronic states, in the DFT code, 2 runs (211 atoms): 31 to 44 s each on one H100.", "RPBE single point, with a search for lower electronic states, in the DFT code (210 atoms): 564 s on 16 vCPUs (Intel Xeon).", "r²SCAN single point, with a search for lower electronic states, in the DFT code (210 atoms): 114 s on one H200.", "RPBE single point, with a search for lower electronic states, in the DFT code (210 atoms): 42 s on one H200."]}